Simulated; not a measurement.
{"formula": "KTlBr2", "space_group": "P4/mmm", "property": "orbital make-up of the electronic states", "method": {"name": "r²SCAN+rVV10, with Löwdin's projections of the states", "program": "our DFT code", "known_error": "In our tests on 61 crystals, our DFT code and VASP agreed within 0.05 eV on a centre and 1 point on a share nine times in ten, but another choice of orbitals often changes a share by 10 to 60% of itself, and typically moves a centre by 0.1 eV, or by 0.3 for an early metal's d and 0.7 for a metal's p."}, "notes": ["Our DFT code projects the states on free atoms' orbitals, made orthogonal by Löwdin's method, and our own script averages over energy, so counts and shares are approximate.", "A shell's centre is the mean energy of the middle 80% of its filled states, over all its element's atoms, and its marks are the means around their 10% and 90% points. Its count includes its share of the bonds, so a formally empty shell has one too.", "Energies are from the valence-band top, and states are counted down to −17 eV. A shell may have gaps between its marks, so its centre is a mean and needn't be a level. Weight in a distant band can pull a mark far out, and the centre too.", "The shares of the highest filled and the lowest empty state are means over any states that are degenerate with them. Those within 0.3 eV can differ, since a flatter band nearby can outweigh that state.", "The rest of the states lies in shells that aren't named, such as most elements' outer s, or in no orbital, as between the atoms. Most metals' empty p shells aren't projected on, so their neighbours' counts and shares take in part of that weight.", "These states are calculated without spin–orbit coupling, which would split Br 4p and Tl 6p.", "The remaining notes are on the crystal's structure and ground state.", "Without spin–orbit coupling, the gap in r²SCAN+rVV10 of a halide of Tl or Pb is typically about 10% too narrow.", "With spin–orbit coupling a gap in r²SCAN+rVV10 is usually too narrow, so it needn't be nearer the real one than the gap without."], "values": {"filled_shells": {"K 3p": {"electrons_per_atom": 6.0, "centre_eV": -13.06, "lower_mark_eV": -13.2, "upper_mark_eV": -13.0}, "Tl 6s": {"electrons_per_atom": 1.9, "centre_eV": -4.0, "lower_mark_eV": -5.3, "upper_mark_eV": -0.7}, "Tl 6p": {"electrons_per_atom": 0.9, "centre_eV": null, "lower_mark_eV": null, "upper_mark_eV": -1.6}, "Br 4p": {"electrons_per_atom": 5.6, "centre_eV": -2.16, "lower_mark_eV": -3.2, "upper_mark_eV": -1.4}}, "shares_within_0.3_eV_of_the_valence_band_top_percent": {"Br 4p": 60, "Tl 6s": 36, "Tl 6p": 3, "the rest": 1}, "shares_within_0.3_eV_of_the_conduction_band_bottom_percent": {"Tl 6p": 84, "Br 4p": 3, "the rest": 13}, "shares_of_the_highest_filled_state_percent": {"Br 4p": 62, "Tl 6s": 37, "the rest": 1}, "shares_of_the_lowest_empty_state_percent": {"Tl 6p": 86, "the rest": 14}}, "structure": {"cell": {"a": 4.649, "c": 6.568}, "sites": [["K", "1a", 0, 0, 0], ["Tl", "1d", 0.5, 0.5, 0.5], ["Br", "1b", 0, 0, 0.5], ["Br", "1c", 0.5, 0.5, 0]], "relaxed_in": "r²SCAN+rVV10", "starting_structure": "a calculated one from the Open Quantum Materials Database"}, "ground_state": {"method": "r²SCAN+rVV10", "program": "our DFT code", "energy_above_hull_meV_per_atom": 14, "magnetic_order": "none"}, "notes_on_the_results": {"notes": ["Part of Tl 6p lies far down, among the s bands, which pull its lower mark down to −14.5 eV, and can pull its centre too, which comes out at −4.26 eV, so neither is given as a value.", "The highest energy at which K 3p holds most of the states is −12.89 eV, and the next band begins 2.40 eV above that."]}, "run_times": {"this_property": ["Our DFT code, r²SCAN+rVV10 single point with density of states (4 atoms, 144 k-points, 1,296-point k-mesh for the density of states): 20 s on 4 vCPUs (Intel Xeon)."]}}